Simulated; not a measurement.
{"series": "Scattering at Cu(111), with adsorbed oxygen", "what_changes": "its amount", "about": "These values are gathered from the members' own records, and the series may have further members that aren't given here. A pair of members is compared in the methods that have both. The methods disagree on it if two put it in opposite orders, each by more than any stated margin, and it's otherwise too close to tell if one is within that margin. Signs are counted likewise. A percentage is null where the mean size is within the margin. Agreement between methods doesn't show that they're right.", "quantities": [{"quantity": "drift_lost", "methods_and_checks": ["Plane-wave PAW DFT in the DFT code gave the probabilities with which the face reflects each Bloch state at the Fermi level of a half-infinite crystal into each other one. Boltzmann's equation then gave what that costs a current along the face, with the crystal's own band velocities and one mean free path for all states. Nothing is fitted. Structures were relaxed in r²SCAN (with rVV10 under a sheet), in cells about 1 nm wide, but for steps and ordered layers. A learned potential first relaxed any defects and roughness, and annealed or melted any cover that was laid at random, which may have ordered. All methods share those structures. Faces and their endings were chosen by their geometry, and not by their energies. drift_lost is 0 for a face that keeps every electron's velocity along it, and 1 for a diffuse one, and it passes 1 where electrons are turned back. One minus it is the specularity that gives a thick film the same resistivity under Fuchs' boundary condition on this crystal's own Fermi surface. That isn't the one that the free-electron formula would fit, nor the share that keeps its wavevector. The added resistivity times the thickness is for one such face on a film that is much thicker than the mean free path, and doesn't depend on that path. Both are means over the current's directions in the face, unless one is named. A point defect's cross-section is the rise in drift_lost over the flat bare face's, times the area for each defect. The atoms are frozen. Left out are roughness on scales beyond the cell, any conduction by surface states or by a covering layer itself, collisions while an electron lingers at the face, and a thin film's own quantised bands. This method missed its lab check. The main method differed from 14 measured rises in resistivity of thin single-crystal films, of 6 elemental metals, by a factor of 1.8 on average (all too low), with a guessed roughness or cover and the other face diffuse. In the one magnet it was over fourfold too low. It differed from 12 measured effects of covering or roughening a face by a factor of 2.0 on average, and on differences between one metal's covers did hardly better than predicting none. Nearly all of those measurements are from one laboratory. No compound has a firm check. Earlier calculations of scattering at faces missed too. For adsorbates in eight small cells, a cutoff of 570 eV, a thicker slab and a denser self-consistent mesh each moved drift_lost by at most 1.5%, four times the summed k-points by at most 3% (but one bare face's by 7%), and a deeper and finer relaxation by at most 6%. Cells 1.5 times as wide moved it by at most 3% for four rough faces and by +13% for an oxidised one, and raised four lone adsorbates' cross-sections by 0 to 23%. A smearing of 0.2 eV can itself change a face's reflections. Quantum wave packets, in tight-binding models fitted to DFT, were run on wide unrelaxed films 4 to 10 nm thick, with a lifetime of 15 fs. Their rise over the bulk's resistivity was the following multiple of this model's for the same finite film: 1.07 to 1.4 for rough Cu(111) and Cu(100), 1.4 to 1.6 for rough Rh(111), 1.6 to 2.4 for rough Mo(100), 0.8 to 0.9 for flat Cu(111), 1.2 to 1.3 for flat Rh(111), and 1.6 to 1.9 for flat Mo(100). On flat Cu(100) they gave a rise of 2 to 4%, where this model gives under 0.5%."], "members": [{"member": "flat and bare", "r²SCAN": 0.199, "PBEsol": 0.201, "LAK": 0.203}, {"member": "one adsorbed O in the cell", "note": "It has one in each 89 Å².", "r²SCAN": 0.445, "PBEsol": 0.447, "LAK": 0.447}, {"member": "about 4 O atoms on each nm², laid at random and annealed", "note": "Its two samples' drift_lost differs by 0.06.", "r²SCAN": 0.753, "PBEsol": 0.758, "LAK": 0.755}, {"member": "about 8 O atoms on each nm², laid at random and annealed", "note": "Its two samples' drift_lost differs by 0.07.", "r²SCAN": 0.743, "PBEsol": 0.739, "LAK": 0.752}, {"member": "about 16 O atoms on each nm², laid at random and annealed", "note": "Of the 14 atoms that were laid on each sample, only 12 and 10 stayed. Its two samples' drift_lost differs by 0.14.", "r²SCAN": 0.741, "PBEsol": 0.754, "LAK": 0.738}], "agreement": {"margin": 0.02, "all methods": {"on_each_member's_sign": {"agree": 5, "disagree": 0}, "on_each_pair's_order": {"agree": 7, "disagree": 0, "too_close_to_tell": 3}}, "PBEsol against r²SCAN": {"on_each_member's_sign": {"agree": 5, "disagree": 0}, "on_each_pair's_order": {"agree": 7, "disagree": 0, "too_close_to_tell": 3}, "mean_difference": 0.0036, "mean_absolute_difference_as_percent_of_the_mean_size": 0.9, "mean_absolute_difference_in_changes_between_members_as_percent_of_their_mean_size": 2.6}, "LAK against r²SCAN": {"on_each_member's_sign": {"agree": 5, "disagree": 0}, "on_each_pair's_order": {"agree": 7, "disagree": 0, "too_close_to_tell": 3}, "mean_difference": 0.0028, "mean_absolute_difference_as_percent_of_the_mean_size": 0.7, "mean_absolute_difference_in_changes_between_members_as_percent_of_their_mean_size": 1.8}}}]}